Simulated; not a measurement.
{"formula": "RbCu4Se3", "space_group": "P4/mmm", "property": "orbital make-up of the electronic states", "method": {"name": "r²SCAN, with Löwdin's projections of the states", "program": "our DFT code", "known_error": "In our tests on 61 crystals, our DFT code and VASP agreed within 0.05 eV on a centre and 1 point on a share nine times in ten, but another choice of orbitals often changes a share by 10 to 60% of itself, and typically moves a centre by 0.1 eV, or by 0.3 for an early metal's d and 0.7 for a metal's p."}, "notes": ["Our DFT code projects the states on free atoms' orbitals, made orthogonal by Löwdin's method, and our own script averages over energy, so counts and shares are approximate.", "A shell's centre is the mean energy of the middle 80% of its filled states, over all its element's atoms, and its marks are the means around their 10% and 90% points. Its count includes its share of the bonds, so a formally empty shell has one too.", "Energies are from the Fermi level, and states are counted down to −12 eV, or −17 for Rb 4p and Se 4p. A shell may have gaps between its marks, so its centre is a mean and needn't be a level. Weight in a distant band can pull a mark far out, and the centre too.", "Densities of states are of both spins, and are converged to about 5%, except beside narrow peaks and in dips. Those at the Fermi level are averaged over about 0.1 eV, so beside a steep edge they take in its tail.", "The empty d shell of Rb isn't projected on, though those of Ca, Sr and Ba are. So the other atoms' figures take in part of that weight, and can read up to about a fifth higher than they would beside one of those three.", "The rest of the states lies in shells that aren't named, such as most elements' outer s, or in no orbital, as between the atoms. Most metals' empty p shells aren't projected on, so their neighbours' counts and shares take in part of that weight.", "These states are calculated without spin–orbit coupling, which would split Rb 4p and Se 4p."], "values": {"filled_shells": {"Rb 4p": {"electrons_per_atom": 6.0, "centre_eV": -11.66, "lower_mark_eV": -11.8, "upper_mark_eV": -11.5}, "Cu 3d": {"electrons_per_atom": 9.8, "centre_eV": -2.26, "lower_mark_eV": -3.8, "upper_mark_eV": -1.0}, "Se 4p": {"electrons_per_atom": 5.0, "centre_eV": -3.7, "lower_mark_eV": -6.0, "upper_mark_eV": -0.5}}, "states_at_the_fermi_level_per_eV_per_atom": 0.39, "mean_states_per_eV_per_atom_in_ranges_from_the_fermi_level": {"−1.5 to 0 eV": 0.86, "−0.3 to 0 eV": 0.7, "0 to 0.3 eV": 0.28, "0 to 1.5 eV": 0.084}, "shares_at_the_fermi_level_percent": {"Se 4p": 51, "Cu 3d": 44, "the rest": 5}, "states_at_the_fermi_level_per_eV_per_atom_of_its_element": {"Cu 3d": 0.34, "Se 4p": 0.53}}, "structure": {"cell": {"a": 4.012, "c": 10.004}, "sites": [["Rb", "1a", 0, 0, 0], ["Cu", "4i", 0, 0.5, 0.3439], ["Se", "1b", 0, 0, 0.5], ["Se", "2h", 0.5, 0.5, 0.2096]], "relaxed_in": "r²SCAN", "starting_structure": "a calculated one from the Materials Project"}, "ground_state": {"method": "r²SCAN", "program": "our DFT code", "energy_above_hull_meV_per_atom": 12, "magnetic_order": "none"}, "notes_on_the_results": {"notes": ["Within 1.5 eV of the Fermi level the density of states, per eV and atom and averaged over about 0.1 eV, is highest (1.23) at the lower end of that range. Unaveraged, it is under 0.002, as in a gap or a very light band, from about +0.53 to +1.48 eV."]}, "run_times": {"this_property": ["Our DFT code, r²SCAN single point with density of states (8 atoms, 324 k-points, 1,792-point k-mesh for the density of states): 12 s on 16 vCPUs (AMD EPYC)."]}}